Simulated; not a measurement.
{"material": "amorphous SiO₂/largely crystalline HfO₂ with an oxide layer of 50% Rb and 50% Zr", "family": "dipole layers between amorphous silica and largely crystalline hafnia", "design": {"dopant": "Rb", "codopant": "Zr", "share": 50}, "added_cations_1e14_per_cm2": {"Rb": 3.63, "Zr": 3.63}, "method": "Learned potentials made this structure. NEP89 quenched the two films, and PET-MAD relaxed them, and then, with every mass set to 25 u, melted the middle of the stack at 5000 K, held it at 3200 K for 4.5 ps, cooled it to 1400 K in 9 ps and then to 100 K, and relaxed it. r²SCAN at 500 eV (PAW, Γ point, dipole correction) then relaxed it for up to 12 steps, towards 0.12 eV/Å. Atoms tagged 0 stayed where the potentials put them, and those tagged 2 moved as one body. The undoped stacks' and crystalline oxides' values were calculated beforehand in the DFT code, with the same PAW files. A threshold shift is the vacuum step of a blank, which is the same stack with a layer of HfO₂, less this stack's.", "check_against_measurements": "This method missed its check: for six elements, differences between mean shifts were 0.32 V off, where 0.25 was allowed and predicting no change gives 0.44. That supports a large change's direction, and not its size. The other quantities are unchecked. No measured shift was compared for Rb. No measured shift was compared for Zr.", "limits": "There is no silicon channel, gate metal or fixed charge, and the layer was put at the interface by hand. The potentials have no explicit long-range electrostatics. PET-MAD's energies favour large dipoles more than r²SCAN's do, so it probably exaggerates differences between layers. The slab's free faces can set its gap. The melt's height is fixed by an assumed volume for each oxide, which the added thickness mostly repeats.", "note": "This is one small glass. Its step scatters from glass to glass by 0.6 to 1.2 V, depending on the layer, so only the mean of many is a prediction. A state's shares are as the DFT code divides it among the atoms, and another division would give other shares.", "zero_of_the_shifts": "The blank only adds HfO₂ to HfO₂, which should shift nothing, yet its vacuum step lies 0.26 ± 0.05 V from that of the stack with no layer, for an unknown cause. So the zero of these shifts is unsure by about that much, and those from the blank were mostly more negative than the measured ones.", "threshold_shift_of_all_cells_V": {"mean": -1.13, "standard_error": 0.084, "cells": 127, "mean_from_the_stack_with_no_layer": -0.869}, "r2SCAN": {"vacuum_step_hafnia_less_silica_eV": 0.328, "slab_gap_eV": 3.519, "highest_filled_state_shares": {"Si": 0.0, "O": 0.92, "Hf": 0.05, "Zr": 0.0, "Rb": 0.03}, "lowest_empty_state_shares": {"Si": 0.24, "O": 0.69, "Hf": 0.01, "Zr": 0.02, "Rb": 0.04}, "threshold_shift_V": -1.29, "largest_force_left_eV_per_angstrom": 0.081, "dopants": {"Rb": {"effective_coordination_number": 5.29, "oxygen_bond_angstrom": 2.898, "share_of_its_oxygens_on_Si": 0.32, "share_of_its_oxygens_on_Hf": 0.53}, "Zr": {"effective_coordination_number": 4.72, "oxygen_bond_angstrom": 2.019, "share_of_its_oxygens_on_Si": 0.24, "share_of_its_oxygens_on_Hf": 0.59}}, "Si_O_Si_bridges": 46, "oxygens_on_one_Si": 4, "O_O_bonds": 0}, "structure_from_the_learned_potentials": {"cell_angstrom": [10.5, 10.5, 29.0], "elements": "Si O Si O O Si Si O Si O O O O Si O Si O O O O Si O Si O O Si Si Si O O O O Si O O Si O O O Si O O O Si O Si O O O O O O O Si Si O O O O O O O Si Si Si O Si O O Si O O Hf Hf Hf Hf Hf O O O Hf Hf O Hf Hf O O O O O O Hf O O O O O O Hf Hf O Hf O O O O O O Hf O O O Hf O Hf O Hf Hf O O O O O Hf O Hf O O O O O Hf Hf O Hf Hf O O O O O O O O O Zr Rb Zr Zr O O O O Zr Rb O Rb Rb O O O O", "tags": "111100101001000000000101111000010101001010100010101100110001111111110011222122222111221121121212111112121112121222121121221212121221122121112122111111111111111111", "positions_angstrom": [[7.214, 4.754, 9.06], [4.262, 5.178, 11.479], [0.82, 1.496, 11.031], [2.29, 1.562, 11.791], [0.617, 8.298, 5.633], [5.634, 7.336, 8.314], [5.413, 4.035, 11.536], [6.863, 6.361, 8.763], [10.224, 7.803, 10.817], [8.092, 10.269, 7.71], [0.619, 5.64, 5.769], [5.15, 8.09, 9.681], [3.835, 1.949, 5.143], [0.667, 4.243, 6.599], [4.625, 6.351, 7.488], [8.202, 0.136, 6.115], [4.425, 3.103, 7.384], [7.179, 9.641, 5.303], [0.771, 4.534, 8.198], [8.822, 2.155, 8.344], [4.677, 1.736, 8.223], [6.041, 4.082, 10.003], [8.435, 2.931, 6.977], [2.972, 9.358, 9.233], [7.397, 4.545, 16.153], [3.004, 6.14, 11.375], [3.819, 1.392, 11.148], [1.352, 7.004, 6.229], [7.817, 1.752, 5.992], [5.42, 7.312, 5.142], [9.778, 3.491, 6.277], [0.777, 8.848, 10.235], [3.579, 0.453, 5.786], [8.008, 0.544, 10.278], [2.006, 3.444, 6.166], [3.954, 8.886, 10.437], [9.753, 10.49, 5.635], [1.272, 7.04, 7.863], [3.355, 7.743, 11.458], [5.799, 8.831, 5.708], [4.27, 10.289, 11.278], [2.869, 7.014, 5.681], [4.784, 2.511, 11.847], [7.788, 0.97, 8.758], [6.238, 1.427, 8.547], [0.658, 9.84, 6.131], [8.517, 4.435, 10.05], [2.009, 0.063, 5.576], [9.934, 4.96, 12.287], [0.725, 9.852, 7.74], [8.022, 10.202, 12.81], [8.849, 8.65, 10.9], [3.978, 0.544, 7.364], [3.627, 3.347, 5.989], [0.477, 5.97, 12.992], [1.176, 0.859, 9.609], [5.976, 8.555, 7.301], [4.214, 4.76, 5.39], [7.401, 4.099, 7.5], [2.033, 5.713, 12.609], [10.235, 6.496, 9.863], [3.835, 1.809, 9.596], [9.338, 3.796, 11.326], [0.998, 5.93, 8.99], [8.784, 10.197, 11.398], [6.333, 4.417, 12.795], [1.436, 9.836, 9.155], [8.56, 2.798, 12.332], [4.566, 9.791, 5.225], [4.319, 6.324, 5.885], [0.167, 2.956, 10.841], [2.258, 5.823, 9.977], [6.793, 4.498, 22.327], [9.38, 2.745, 23.425], [4.13, 9.748, 23.418], [2.575, 4.482, 18.721], [9.382, 9.745, 23.423], [8.234, 0.999, 23.851], [5.384, 6.246, 21.842], [2.662, 6.247, 22.038], [1.546, 4.498, 22.329], [5.246, 6.249, 19.736], [3.678, 2.8, 18.202], [10.327, 2.849, 19.667], [9.38, 6.244, 23.425], [5.424, 4.501, 23.802], [1.103, 9.635, 18.218], [1.216, 4.521, 20.235], [0.174, 8.0, 23.791], [4.046, 7.976, 19.971], [4.027, 0.991, 19.947], [1.547, 7.999, 22.321], [9.14, 10.174, 17.824], [8.232, 4.498, 23.853], [1.211, 2.875, 18.249], [0.173, 4.494, 23.799], [6.419, 2.628, 18.156], [10.355, 8.732, 15.502], [5.144, 9.728, 19.735], [2.526, 1.066, 18.446], [1.955, 0.807, 16.486], [6.796, 7.993, 22.323], [9.364, 6.864, 17.595], [2.659, 2.75, 22.041], [6.531, 1.053, 20.246], [1.267, 1.007, 20.107], [6.511, 8.001, 20.116], [0.135, 2.74, 21.843], [5.102, 2.735, 19.748], [7.914, 6.244, 22.031], [9.195, 8.123, 19.772], [5.381, 2.756, 21.842], [6.797, 0.998, 22.323], [2.659, 9.749, 22.03], [10.313, 9.784, 19.757], [5.423, 1.0, 23.79], [7.77, 1.058, 18.627], [7.633, 8.039, 17.998], [8.233, 7.991, 23.851], [9.219, 1.026, 20.05], [7.909, 2.75, 22.036], [2.983, 8.002, 23.848], [3.709, 9.754, 18.18], [4.13, 2.75, 23.428], [1.272, 7.956, 20.15], [1.544, 0.998, 22.324], [6.881, 1.771, 14.741], [2.983, 0.996, 23.849], [6.548, 9.912, 18.27], [0.132, 9.749, 21.838], [5.424, 7.998, 23.794], [0.17, 10.418, 16.424], [7.615, 4.324, 18.158], [2.983, 4.501, 23.858], [4.132, 6.249, 23.427], [10.296, 6.405, 19.626], [5.382, 9.744, 21.835], [6.658, 6.218, 18.243], [6.972, 8.194, 16.246], [6.526, 4.422, 20.086], [0.139, 6.243, 21.844], [0.08, 7.424, 12.353], [0.173, 0.993, 23.797], [7.906, 9.745, 22.041], [1.203, 6.096, 18.149], [0.461, 7.017, 16.28], [8.072, 7.517, 13.984], [8.504, 1.402, 13.767], [2.62, 8.004, 18.494], [8.946, 2.669, 18.099], [3.991, 4.476, 20.131], [3.771, 6.151, 18.243], [0.318, 5.893, 14.58], [6.249, 3.702, 14.769], [4.734, 6.644, 15.724], [9.22, 4.697, 19.505], [5.064, 10.369, 15.803], [1.972, 2.974, 14.791], [10.21, 0.501, 11.762], [9.935, 1.216, 15.056], [2.277, 7.746, 16.46], [4.492, 3.892, 15.252]]}, "structure_after_r2SCAN": {"cell_angstrom": [10.5, 10.5, 29.0], "elements": "Si O Si O O Si Si O Si O O O O Si O Si O O O O Si O Si O O Si Si Si O O O O Si O O Si O O O Si O O O Si O Si O O O O O O O Si Si O O O O O O O Si Si Si O Si O O Si O O Hf Hf Hf Hf Hf O O O Hf Hf O Hf Hf O O O O O O Hf O O O O O O Hf Hf O Hf O O O O O O Hf O O O Hf O Hf O Hf Hf O O O O O Hf O Hf O O O O O Hf Hf O Hf Hf O O O O O O O O O Zr Rb Zr Zr O O O O Zr Rb O Rb Rb O O O O", "tags": "111100101001000000000101111000010101001010100010101100110001111111110011222122222111221121121212111112121112121222121121221212121221122121112122111111111111111111", "positions_angstrom": [[7.197, 4.758, 9.053], [4.109, 5.12, 11.408], [0.788, 1.482, 11.036], [2.268, 1.556, 11.774], [0.617, 8.298, 5.633], [5.634, 7.336, 8.314], [5.331, 4.051, 11.504], [6.863, 6.361, 8.763], [10.093, 7.854, 10.724], [8.092, 10.269, 7.71], [0.619, 5.64, 5.769], [5.138, 8.089, 9.672], [3.835, 1.949, 5.143], [0.667, 4.243, 6.599], [4.625, 6.351, 7.488], [8.202, 0.136, 6.115], [4.425, 3.103, 7.384], [7.179, 9.641, 5.303], [0.771, 4.534, 8.198], [8.822, 2.155, 8.344], [4.677, 1.736, 8.223], [6.011, 4.111, 9.991], [8.435, 2.931, 6.977], [2.945, 9.334, 9.224], [6.995, 5.203, 15.893], [2.899, 6.148, 11.403], [3.787, 1.394, 11.127], [1.352, 7.004, 6.229], [7.817, 1.752, 5.992], [5.42, 7.312, 5.142], [9.778, 3.491, 6.277], [0.722, 8.844, 10.197], [3.579, 0.453, 5.786], [7.994, 0.597, 10.276], [2.006, 3.444, 6.166], [3.93, 8.876, 10.426], [9.753, 10.49, 5.635], [1.272, 7.04, 7.863], [3.34, 7.735, 11.45], [5.799, 8.831, 5.708], [4.247, 10.289, 11.244], [2.869, 7.014, 5.681], [4.773, 2.5, 11.812], [7.788, 0.97, 8.758], [6.238, 1.427, 8.547], [0.658, 9.84, 6.131], [8.524, 4.46, 9.981], [2.009, 0.063, 5.576], [9.897, 4.942, 12.256], [0.725, 9.852, 7.74], [7.877, 10.319, 12.776], [8.746, 8.729, 10.854], [3.978, 0.544, 7.364], [3.627, 3.347, 5.989], [0.335, 6.058, 12.951], [1.169, 0.864, 9.604], [5.976, 8.555, 7.301], [4.214, 4.76, 5.39], [7.401, 4.099, 7.5], [1.924, 5.816, 12.66], [10.082, 6.563, 9.739], [3.813, 1.81, 9.575], [9.286, 3.795, 11.278], [0.899, 5.954, 8.982], [8.734, 10.26, 11.43], [6.211, 4.497, 12.762], [1.417, 9.84, 9.16], [8.346, 2.837, 12.144], [4.566, 9.791, 5.225], [4.319, 6.324, 5.885], [0.121, 2.936, 10.847], [2.084, 5.868, 10.044], [6.316, 5.155, 22.004], [8.903, 3.402, 23.103], [3.653, 10.404, 23.096], [2.133, 5.122, 18.431], [8.905, 10.402, 23.1], [7.756, 1.656, 23.528], [4.906, 6.903, 21.52], [2.185, 6.904, 21.715], [1.069, 5.155, 22.007], [4.784, 6.904, 19.425], [3.235, 3.445, 17.876], [9.882, 3.48, 19.347], [8.902, 6.901, 23.102], [4.947, 5.158, 23.479], [0.633, 10.184, 17.93], [0.757, 5.154, 19.915], [-0.304, 8.657, 23.469], [3.585, 8.616, 19.672], [3.567, 1.648, 19.632], [1.069, 8.655, 21.999], [8.701, 10.79, 17.48], [7.755, 5.155, 23.531], [0.769, 3.52, 17.917], [-0.304, 5.15, 23.477], [5.974, 3.307, 17.781], [9.933, 9.205, 15.157], [4.697, 10.379, 19.416], [2.088, 1.72, 18.148], [1.541, 1.326, 16.203], [6.318, 8.65, 22.001], [8.92, 7.47, 17.293], [2.182, 3.407, 21.719], [6.074, 1.722, 19.889], [0.788, 1.65, 19.763], [6.045, 8.664, 19.784], [-0.342, 3.397, 21.521], [4.662, 3.381, 19.414], [7.437, 6.901, 21.709], [8.72, 8.765, 19.461], [4.903, 3.413, 21.519], [6.319, 1.655, 22.001], [2.182, 10.406, 21.707], [9.834, 10.422, 19.454], [4.945, 1.656, 23.468], [7.32, 1.706, 18.265], [7.188, 8.68, 17.684], [7.756, 8.648, 23.528], [8.741, 1.659, 19.707], [7.432, 3.407, 21.714], [2.506, 8.659, 23.526], [3.249, 10.389, 17.897], [3.653, 3.406, 23.105], [0.804, 8.589, 19.855], [1.067, 1.655, 22.001], [6.44, 2.07, 14.727], [2.506, 1.653, 23.526], [6.097, 10.551, 17.935], [-0.345, 10.406, 21.515], [4.946, 8.655, 23.472], [-0.211, 10.866, 16.134], [7.196, 5.001, 17.914], [2.505, 5.158, 23.536], [3.654, 6.905, 23.105], [9.839, 7.056, 19.35], [4.905, 10.401, 21.512], [6.206, 6.87, 17.946], [6.542, 8.782, 15.916], [6.072, 5.063, 19.762], [-0.338, 6.9, 21.522], [-0.064, 7.458, 12.245], [-0.304, 1.65, 23.475], [7.429, 10.402, 21.719], [0.768, 6.741, 17.884], [0.069, 7.534, 16.019], [7.699, 7.584, 13.893], [8.01, 1.621, 13.692], [2.168, 8.635, 18.215], [8.503, 3.336, 17.799], [3.542, 5.115, 19.822], [3.329, 6.784, 17.934], [0.074, 6.126, 14.52], [5.865, 4.039, 14.779], [4.309, 7.125, 15.433], [8.774, 5.342, 19.243], [4.469, 10.711, 15.466], [1.517, 3.506, 14.744], [10.199, 0.47, 11.738], [9.511, 1.715, 14.857], [1.851, 8.355, 16.167], [4.074, 4.4, 14.972]]}, "run_times": ["melt and quench of 2 cells with the learned potential PET-MAD, 64 runs (162 atoms): 2,123 to 4,220 s each on 4 vCPUs (AMD EPYC, Intel Xeon).", "r²SCAN relaxation, 127 runs (162 atoms): 100 to 1,238 s each on 16 vCPUs (AMD EPYC, Intel Xeon).", "HSE06 single point, 4 runs (162 atoms): 411 to 592 s each on 16 vCPUs (AMD EPYC)."]}